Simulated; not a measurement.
{"formula": "TlPdF6", "space_group": "P-1", "property": "altermagnetism and spin splitting", "method": {"name": "r²SCAN", "program": "dft", "known_error": "Its classing of a given order agreed with a second analysis for all 137 antiferromagnets in our tests, so it is as sure as the calculated order and structure."}, "notes": ["In the calculated order, spins are opposed in all of the Pd–Pd pairs at 5.05 Å and in none at 5.14 Å. The real crystal's pattern can be another.", "The values leave out spin–orbit coupling.", "The remaining notes are on the crystal's structure and ground state.", "r²SCAN can choose the wrong magnetic order, or give one to a crystal that really has none."], "caution": "The crystal's structure or ground state is in some doubt; see the notes after the results.", "structure": {"cell": {"a": 5.047, "b": 5.141, "c": 5.675, "alpha": 66, "beta": 63.91, "gamma": 62.34}, "sites": [["Tl", "1a", 0, 0, 0], ["Pd", "1h", 0.5, 0.5, 0.5], ["F", "2i", 0.1089, 0.4238, 0.7401], ["F", "2i", 0.2551, 0.9082, 0.2489], ["F", "2i", 0.4367, 0.731, 0.7336]], "relaxed_in": "r²SCAN", "starting_structure": "a calculated one from the Alexandria database"}, "values": {"is_altermagnet": false, "largest_spin_moment_within_a_sphere_μB": 0.6}, "ground_state": {"method": "r²SCAN", "program": "dft", "energy_above_hull_meV_per_atom": 44, "magnetic_order": "antiferromagnetic"}, "notes_on_the_results": {"notes": ["It isn't an altermagnet, since a translation takes one spin's atoms to the other's, which makes the two spins' bands the same at every k-point. None of the orders that were searched is one.", "The remaining notes are on the crystal's structure and ground state.", "Without a U, the gap in r²SCAN of a compound with moments on an open d shell can be several times too narrow."]}}